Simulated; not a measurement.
{"formula": "Ba2Pb", "space_group": "Pnma", "property": "Bader charges", "method": {"name": "r²SCAN, with Bader's analysis of the density", "program": "our DFT code", "known_error": "In our tests on over 100 crystals, our DFT code's and VASP's mean charges of an element differed by 0.01 e in the median, and by about 0.3 e at most, in perchlorates, where our DFT code's match a calculation with all the electrons."}, "notes": ["Sites are numbered by element in the order of the structure's list, and are given only where an element's atoms differ by 0.05 e or more.", "A Bader charge is not an oxidation state: in a salt it's usually smaller, and in an alloy it also counts how the atoms share the space.", "Our own script averages the atoms' charges, and gives any maximum of the density on a bond between two like atoms of a non-metal or metalloid to those atoms.", "The values leave out spin–orbit coupling.", "The remaining notes are on the crystal's structure and ground state.", "The ground state's two gaps alone don't show whether spin–orbit coupling has inverted the bands.", "Without spin–orbit coupling, the gap in r²SCAN of a compound of Pb, Bi or Po can be far wider than the real one, as it is in PbTe and Bi₂Te₃."], "structure": {"cell": {"a": 8.855, "b": 5.741, "c": 10.702}, "sites": [["Ba", "4c", 0.0184, 0.25, 0.1791], ["Ba", "4c", 0.1547, 0.25, 0.5806], ["Pb", "4c", 0.2491, 0.25, 0.8995]], "relaxed_in": "r²SCAN", "starting_structure": "a calculated one from the Materials Project"}, "values": {"mean_charges_e": {"Ba": 1.1, "Pb": -2.2}, "charges_of_unlike_sites_e": {"Ba1": 1.13, "Ba2": 1.07}, "mean_basin_volumes_Å3": {"Ba": 35.2, "Pb": 65.5}}, "ground_state": {"method": "r²SCAN", "program": "our DFT code", "energy_above_hull_meV_per_atom": 0, "magnetic_order": "none"}, "run_times": {"this_property": ["Our DFT code, r²SCAN single point with Bader charges (12 atoms, 90 k-points): 33 s on 4 vCPUs (AMD EPYC)."]}}